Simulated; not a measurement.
{"formula": "AgScP2Se6", "space_group": "P-31c", "property": "point defect", "of": {"defect": "N on Se's site"}, "method": {"name": "HSE06 supercell at one k-point, with the atoms held where r²SCAN+rVV10 left them after a search in PBEsol, and corrected for its size", "program": "VASP 6.6.1, with our DFT code for the band gap and the permittivities, and pydefect 0.10.1 for the correction", "known_error": "Only two deep acceptors' levels were checked, which were 0.06 and 0.13 eV deeper than measured."}, "notes": ["Charges from +3 to −1 were calculated, in a supercell of 60 atoms whose images lie 11.2 Å apart. There, at one mean-value k-point, away from Γ, VASP relaxed 16 defect structures with PBEsol, and then, with r²SCAN+rVV10, the best at each charge that the defect held. A relaxation stops, often at its first step in the second functional, once it is predicted to gain under 4 meV more in the first or 8 meV in the second, and that gain is counted. One that runs out of steps may have up to 50 meV left. The size correction (after Kumagai and Oba) uses a static permittivity of 6.2 to 14.7 by axis.", "Only the nearest neighbours are listed, so longer bonds may be left out.", "The remaining notes are on the crystal's structure and ground state.", "r²SCAN+rVV10 puts Cu's and Ag's filled d levels too high, so such a compound's gap is typically 0.6 to 1.1 eV too narrow, and can close."], "caution": "Some of these results are doubtful; see the notes after them.", "structure": {"cell": {"a": 6.465, "c": 13.42}, "sites": [["Ag", "2c", "1/3", "2/3", 0.25], ["Sc", "2a", 0, 0, 0.25], ["P", "4f", "1/3", "2/3", 0.6668], ["Se", "12i", 0.0212, 0.3308, 0.6194]], "relaxed_in": "r²SCAN+rVV10", "starting_structure": "a calculated one from the Materials Project"}, "values": {"host_band_gap_eV": 2.39, "stable_charges": [0, -1], "transition_levels": [{"charges": "0/-1", "above_valence_band_eV": null, "below_conduction_band_eV": null}]}, "ground_state": {"method": "r²SCAN+rVV10", "program": "our DFT code", "energy_above_hull_meV_per_atom": 0, "magnetic_order": "none"}, "notes_on_the_results": {"notes": ["VASP then ran HSE06 on two of the defect's structures and on the perfect cell, with the atoms held. Those are the states that were stable in r²SCAN or might become so, and the hybrid hasn't tested any other charge. The valence-band top is the perfect cell's highest level, moved by r²SCAN's step from its k-point to the true top, and the gap of 2.4 eV is HSE06's by our DFT code.", "A carrier is widely spread in the hybrid. In so small a cell its exchange with itself and the size correction then make its level too deep, so that isn't settled. In our tests such acceptors came out 0.15 to 0.35 eV deeper than measured.", "As the Fermi level rises through the gap, the defect's charge goes from 0 to −1. (0/−1) isn't settled, and came out 0.31 eV above the valence-band top and 2.08 eV below the conduction-band bottom. No positive state was found to be stable in the gap.", "Counting from the valence-band top, the study from r²SCAN+rVV10's energies, in the same gap, has (0/−1) at 0.14 eV.", "At a charge of −1, it has 1 P at 1.57 Å, where Se had 1 P at 2.19 Å, and lies 0.7 Å off the site. At a charge of 0, with one unpaired electron and 63% of the atoms' spin on one Ag and three Se, it has 1 P at 1.57 Å, where Se had 1 P at 2.19 Å, and lies 0.7 Å off the site.", "At a charge of 0 a carrier has a wide orbital, which in so small a cell gains up to 0.09 eV too much by exchange with itself, so it may be bound that much less."]}, "run_times": {"this_property": ["Our DFT code, r²SCAN single point, 2 runs (20 atoms): 22 s (32 k-points) and 36 s (108 k-points) on 4 vCPUs (AMD EPYC).", "Our DFT code, r²SCAN single point with band energies, 3 runs (20 atoms, 32 k-points): from 12 s (bands at 40 k-points) to 18 s (bands at 45 k-points) on 16 vCPUs (AMD EPYC), summing to 43 s.", "Our DFT code, r²SCAN single point with band energies (20 atoms, 48 k-points, bands at 4 k-points): 37 s on 4 vCPUs (AMD EPYC).", "Our DFT code, HSE06 single point with band energies (20 atoms, 32 k-points, bands at 3 k-points): 3.2 min on 16 vCPUs (AMD EPYC).", "Our DFT code, r²SCAN DFPT Γ-point phonons, permittivity and Born charges with their ground state (20 atoms, 48 k-points, further k-points of its own for the field's response): 2.1 min on 16 vCPUs (AMD EPYC).", "pydefect, finite-size charge corrections, 17 runs: 2 s each on 4 vCPUs, summing to 34 s.", "Its runs, timed or not, include those on the perfect crystal, and the semilocal search for the defect's structures."]}}